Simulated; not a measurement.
{"formula": "Cu2GaAlSe2S2", "space_group": "C2", "property": "surface energy and band edges", "of": {"face": "(1 1 -1)", "terminations": ["Cu, with Se at 0.51 Å beneath it as cut", "S, with Al at 0.60 Å beneath it as cut"]}, "method": {"name": "r²SCAN on a slab, with HSE06 for the band edges that are marked so", "program": "dft", "known_error": "In our tests on ten faces, ionisation energies were on average 0.4 eV off in HSE06 and 0.8 in r²SCAN, and up to 1.1 and 1.7 too low (MgO), and seven faces' affinities 0.3 and 0.4 eV off on average, and up to 0.9 and 1.2; the surface energy is untested."}, "notes": ["The cut breaks 6.1 Cu–S (2.29 Å), 3.0 Al–Se (2.39 Å) and 3.0 Cu–Se (2.43 Å) bonds per nm², for the two new faces together.", "The slab's two sides differ, so its energy and stress are their means, and any pair of numbers is in the order of the terminations.", "The slab is bare and stoichiometric. A learned potential (PET-OMat) chose its cut and starting positions, from which r²SCAN relaxed it, with its middle held. A reconstruction may have been missed.", "The remaining notes are on the crystal's structure and ground state.", "r²SCAN puts Cu's and Ag's filled d levels too high, so such a compound's gap is typically 0.6 to 1.1 eV too narrow, and can close."], "caution": "Some of these results are doubtful; see the notes after them.", "values": {"mean_surface_energy_J_per_m2": 0.52, "ionisation_energy_eV": [5.07, 5.67], "electron_affinity_eV": [3.73, 4.34], "ionisation_energy_hse06_eV": [5.7, 6.3], "electron_affinity_hse06_eV": [3.53, 4.13], "mean_tensile_surface_stress_averaged_over_directions_N_per_m": 0.0, "outer_atoms_move_out_from_slab_middle_A": [{"Cu": -0.83}, {"S": -0.12}]}, "structure": {"cell": {"a": 7.705, "b": 10.788, "c": 5.462, "beta": 135.1}, "sites": [["Cu", "2a", 0, 0, 0], ["Cu", "2b", 0, 0.2795, 0.5], ["Ga", "2a", 0, 0.5131, 0], ["Al", "2b", 0, 0.7711, 0.5], ["Se", "4c", 0.2442, 0.1417, 0.9971], ["S", "4c", 0.249, 0.8897, 0.5072]], "relaxed_in": "r²SCAN", "starting_structure": "a calculated one from the Materials Project", "slab": {"atoms": 40, "thickness_A": 24.4, "surface_cell": {"a": 5.44, "b": 6.63, "gamma": 114.2}}}, "ground_state": {"method": "r²SCAN", "program": "dft", "energy_above_hull_meV_per_atom": 30, "magnetic_order": "none"}, "notes_on_the_results": {"notes": ["Relaxing moves Cu atoms by up to 1.1 Å, so the values are of a face that has rearranged, and may no longer end as it was cut.", "Another cut of this face gives 0.48 J/m², as the mean of its two sides."]}, "run_times": {"this_property": ["The learned potential PET-OMat, first guess at the structure, which DFT may not use (8 atoms): 7 s on 4 vCPUs (AMD EPYC).", "The learned potential PET-OMat, screening and relaxations of candidate slabs, 3 runs (at most 128 atoms): from 21 s (1 face) to 3.7 min (14 faces) on 16 vCPUs (AMD EPYC), summing to 4.8 min.", "r²SCAN single point, 11 runs (16 k-points, cell with vacuum): from 16 s (24 atoms) to 39 s (40 atoms) on 16 vCPUs (AMD EPYC), summing to 5.2 min.", "r²SCAN single point, 5 runs (24 atoms, cell with vacuum): from 21 s to 28 s (both of those: 6 k-points) on 4 vCPUs (AMD EPYC), summing to 1.9 min.", "r²SCAN single point, 7 runs: from 9 s (8 atoms, 112 k-points) to 56 s (24 atoms, 16 k-points, cell with vacuum) on 4 vCPUs, summing to 3.9 min.", "r²SCAN relaxation in a fixed cell, 4 runs (24 atoms, 9 k-points, cell with vacuum): from 49 s (5 steps) to 80 s (7 steps) on 4 vCPUs, summing to 4.3 min.", "r²SCAN relaxation in a fixed cell, 6 runs (9 k-points, cell with vacuum): from 21 s (24 atoms, 5 steps) to 43 s (40 atoms, 5 steps) on 16 vCPUs (AMD EPYC), summing to 3.4 min.", "r²SCAN single point with band energies, 5 runs (40 atoms, 16 k-points, cell with vacuum): from 53 s to 68 s (both of those: bands at 29 k-points) on 16 vCPUs (AMD EPYC), summing to 5.2 min.", "r²SCAN single point with band energies, 2 runs (8 atoms, bands at 1 k-point): 11 s (48 k-points) and 18 s (112 k-points) on 4 vCPUs (AMD EPYC).", "HSE06 single point with band energies (8 atoms, 112 k-points, bands at 3 k-points): 43 s on 16 vCPUs (Intel Xeon).", "HSE06 single point, 5 runs (24 atoms, cell with vacuum): from 35 s (4 k-points) to 52 s (6 k-points) on 16 vCPUs (AMD EPYC), summing to 3.5 min.", "Together these used 6.8 vCPU-hours.", "These runs were for 5 cuts of its faces together."]}}